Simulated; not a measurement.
{"formula": "Sc6Ni2Pt", "space_group": "Immm", "property": "relaxed structure and formation energy", "method": {"name": "r²SCAN", "program": "dft", "known_error": "On alloys and other crystals with few anions or none in our tests, it missed measured formation enthalpies by 0.05 eV per atom and volumes by 1.5% on average. Its competing phases and elements may have used any of our builds. Put on one zero, their energies agreed within 0.13 meV per atom in nine of ten, but about one magnetic run in fifty ended in another state."}, "notes": ["A learned potential took the relaxation's first steps, and DFT finished it. No distortion of lower symmetry was looked for, except any that an order of spins or orbitals brings, so the crystal may be unstable against one.", "The values with spin–orbit coupling rest on a further run, with no atom moved. All the others leave it out.", "The hull is built from a list of measured and predicted phases of these elements, in the same method. Most of those were relaxed by a learned potential and then loosely by DFT, which in a few left the potential's cell as it was.", "In our tests the cohesive energies of 22 transition metals missed by 0.4 eV per atom on average, and a compound carries its elements' errors in proportion.", "The states at the Fermi level are averaged over about 0.1 eV.", "A label such as Sc1 counts that element's sites, in the structure's order.", "The formation energy is relative to hcp Sc (ferromagnetic in r²SCAN, unlike the real metal; the moments lower that metal by about 40 meV per Sc atom), ferromagnetic fcc Ni and fcc Pt.", "Our list of phases has no other structure of this formula, so none was compared."], "values": {"formation_energy_eV_per_atom": -0.553, "energy_above_hull_meV_per_atom": 20, "cohesive_energy_eV_per_atom": 4.9, "band_gap_eV": 0.0, "states_at_fermi_level_per_eV_per_atom": 0.95, "unenhanced_sommerfeld_coefficient_mJ_per_K2_per_mol_of_atoms": 2.24, "density_g_per_cm3": 5.64, "volume_Å3_per_atom": 19.04, "magnetic_order": "none", "formation_energy_with_spin_orbit_eV_per_atom": -0.553, "band_gap_with_spin_orbit_eV": 0.0, "states_at_fermi_level_with_spin_orbit_per_eV_per_atom": 0.93, "dimensions_of_bonding": 3, "is_polar": false, "nearest_neighbours_Å": {"Ni–Ni": 2.24, "Sc–Ni": 2.55, "Sc–Pt": 2.78}, "neighbours": {"Sc1": "3 Ni (1 at 2.55 and 2 at 2.69 Å), 1 Pt at 3.03 Å and 9 Sc at 3.05 to 3.34 Å", "Sc2": "2 Ni at 2.60 and 2.90 Å, 2 Pt at 2.78 and 2.81 Å and 9 Sc at 3.20 to 3.37 Å", "Sc3": "3 Ni (2 at 2.79 and 1 at 2.82 Å), 2 Pt at 2.87 and 3.43 Å and 9 Sc at 3.15 to 3.34 Å", "Ni1": "8 Sc (2 at 2.60, 4 at 2.69 and 2 at 2.82 Å), 1 Ni at 2.61 Å and 1 Pt at 3.05 Å", "Ni2": "1 Ni at 2.24 Å and 8 Sc (2 at 2.55, 4 at 2.79 and 2 at 2.90 Å)", "Pt1": "8 Sc (4 at 2.78 and 4 at 2.87 Å) and 2 Ni at 3.05 Å", "Pt2": "12 Sc (4 at 2.81, 4 at 3.03 and 4 at 3.43 Å) [distorted icosahedron]"}, "lowest_mixture_of_other_formulas": [{"formula": "Sc2Ni", "space_group": "Pnma", "share_of_atoms": 0.667, "formation_energy_eV_per_atom": -0.337, "structure_is_by_analogy": true}, {"formula": "Sc2Pt", "space_group": "Pnma", "share_of_atoms": 0.333, "formation_energy_eV_per_atom": -1.047, "structure_is_from": "the Materials Project"}], "energy_above_that_mixture_meV_per_atom": 20}, "structure": {"cell": {"a": 8.71, "b": 8.821, "c": 8.919}, "sites": [["Sc", "8l", 0, 0.2032, 0.171], ["Sc", "8m", 0.3065, 0, 0.248], ["Sc", "8n", 0.3192, 0.2722, 0], ["Ni", "4e", 0.15, 0, 0], ["Ni", "4i", 0, 0, 0.3745], ["Pt", "2b", 0, 0.5, 0.5], ["Pt", "2d", 0.5, 0, 0.5]], "relaxed_in": "r²SCAN", "before_relaxation": {"source": "a calculated one from the Alexandria database", "space_group": "Immm", "cell": {"a": 8.725, "b": 8.838, "c": 9.003}, "sites": [["Sc", "8l", 0, 0.2043, 0.1717], ["Sc", "8m", 0.3066, 0, 0.2479], ["Sc", "8n", 0.3192, 0.2724, 0], ["Ni", "4e", 0.1503, 0, 0], ["Ni", "4i", 0, 0, 0.3731], ["Pt", "2b", 0, 0.5, 0.5], ["Pt", "2d", 0.5, 0, 0.5]]}}, "notes_on_the_results": {"notes": ["The relaxed crystal is itself among the listed phases, one from Alexandria.", "No lower state came from starting with parallel or opposed spins."]}, "run_times": {"relaxation_and_ground_state": ["The learned potential PET-OMat, first guess at the structure, which DFT may not use (18 atoms): 15 s on 4 vCPUs (AMD EPYC).", "r²SCAN single point, 2 runs (18 atoms): 17 s (108 k-points, light settings) and 21 s (3×3×3 k-mesh, spin-polarised) on 4 vCPUs (AMD EPYC).", "r²SCAN single point, 18 runs (18 atoms): from 14 s (256 k-points) to 1.7 min (108 k-points, spin-polarised, light settings) on 16 vCPUs (AMD EPYC), summing to 8.2 min.", "r²SCAN relaxation (18 atoms, 108 k-points, 6 steps): 20 s on 16 vCPUs (AMD EPYC).", "r²SCAN single point with band energies (18 atoms, 5×5×5 k-mesh, bands at 153 k-points): 28 s on 16 vCPUs (AMD EPYC).", "r²SCAN single point with density of states (18 atoms, 4×4×4 k-mesh, 8×8×8 k-mesh for the density of states): 17 s on 16 vCPUs (AMD EPYC).", "r²SCAN+SOC single point with density of states (18 atoms, 4×4×4 k-mesh, 8×8×8 k-mesh for the density of states): 68 s on 16 vCPUs (AMD EPYC).", "Together these used 2.8 vCPU-hours."]}}